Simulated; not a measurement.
{"formula": "CaMg2Au6", "space_group": "Immm", "property": "Mössbauer parameters", "of": {"nucleus": "197Au"}, "method": {"name": "r²SCAN", "program": "dft", "known_error": "Those of linear gold(I) were 11 to 38% too small, and those of square-planar gold(III) up to 1.9 mm/s off, most of all where the measured one is near zero."}, "notes": ["Spin–orbit coupling is left out, which can move the gradients at and beside Au. In our tests it moved some heavy elements' by next to nothing, and Bi's in Bi₂Se₃ by over half.", "Where the asymmetry is near 1, the signs and Vzz's axis say little.", "The line was fitted to shifts from −1.47 to +2.45 mm/s, so one outside that range may be further off."], "structure": {"cell": {"a": 3.378, "b": 7.633, "c": 13.977}, "sites": [["Ca", "2a", 0, 0, 0], ["Mg", "4j", 0.5, 0, 0.3571], ["Au", "4h", 0, 0.1754, 0.5], ["Au", "8l", 0, 0.3171, 0.3223]], "relaxed_in": "r²SCAN", "starting_structure": "a calculated one from the Alexandria database"}, "values": {"sites": {"Au1": {"isomer_shift_mm_per_s": null, "quadrupole_splitting_mm_per_s": 2.74, "Vzz_1e21_V_per_m2": 23.8, "asymmetry": 0.74, "Vzz_axis": "along a"}, "Au2": {"isomer_shift_mm_per_s": null, "quadrupole_splitting_mm_per_s": -1.34, "Vzz_1e21_V_per_m2": -11.1, "asymmetry": 0.95, "Vzz_axis": "along its bonds to Au and Mg"}}}, "ground_state": {"method": "r²SCAN", "program": "dft", "energy_above_hull_meV_per_atom": 93, "magnetic_order": "none"}, "notes_on_the_results": {"notes": ["The parameters are for atoms at rest. Velocities are for the γ ray of 77.3 keV. The splitting has the sign of eQVzz, for the ground level's tabulated quadrupole moment Q of +547 mb (Stone, IAEA, INDC(NDS)-0833, 2021). A site's number counts its element's sites in the structure's order.", "At Au1 the isomer shift comes out as +4.64 mm/s.", "At Au2 the isomer shift comes out as +3.06 mm/s.", "By Löwdin's projections in the DFT code, Au1's d orbitals hold 9.78 electrons, and dxy + dx²−y² − (dxz + dyz)/2 − dz² is −0.03, with z along the axis of Vzz; Au2's d orbitals hold 9.80 electrons, and dxy + dx²−y² − (dxz + dyz)/2 − dz² is +0.02, with z along the axis of Vzz. These counts move charge from anions to cations, so they compare only between sites with like neighbours, and to about 0.03 electron. A positive imbalance makes Vzz more positive, but uneven p orbitals, which aren't counted, often outweigh it.", "The isomer shift is against a source in Pt, from the density at the nucleus by a straight line that is fitted to the measured shifts of 12 sites. It misses those by nearly a fifth of their range, so the shift isn't given as a value."]}, "run_times": {"this_property": ["r²SCAN single point with electric field gradients (9 atoms, 2,160 k-points): 2.5 min on 4 vCPUs (Intel Xeon).", "r²SCAN single point with electric field gradients on a coarser k-mesh as a check (9 atoms, 1,080 k-points): 2.1 min on 4 vCPUs (Intel Xeon).", "r²SCAN single point (9 atoms, 540 k-points): 53 s on 4 vCPUs (Intel Xeon).", "Together these used 22 vCPU-minutes."]}}